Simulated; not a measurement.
{"what": "The passage of one Ga atom through monolayer 1T-SnS₂ with two S vacancies, one in each face and as close as they can be.", "series": ["Metals through monolayer 1T-SnS₂ with two S vacancies, one in each face and as close as they can be (the metal changes)", "Ga through openings in monolayer 1T-SnS₂ (the opening changes)", "Ga through sheets with two chalcogen vacancies, one in each face and as close as they can be (the sheet changes)"], "method": "Plane-wave PAW DFT in our DFT code, with a smooth cutoff about 360 eV, Gaussian smearing of 0.01 eV, a dipole correction and a search for lower electronic states at each minimum and top. Structures, and every value that names no other method, are from r²SCAN+rVV10 on Γ alone, at its own lattice constant. The values of HSE06+rVV10, rev-vdW-DF2, RPBE are single points at those structures, and not their own minima or saddles. HSE06's rVV10 has our DFT code's own fitted damping. RPBE has no dispersion. Each value under energies includes the change that r²SCAN+rVV10 gave on a Γ-centred 3×3 k-mesh. The periodic cell is neutral, with one guest, and the sheet free-standing, with no substrate, metal film or field. Energies are static, with no zero-point or thermal terms, and with collinear spin and no spin–orbit coupling.", "search": "The learned potential PET-MAD-S 1.6 proposed the structures: it dropped the atom on up to ten spots of each face (or of one, where they're alike) and put it at 16 random places in the sheet, all within 3.4 Å of the defect's middle, and relaxed 2 ways through, of which 1 had its minima relaxed in DFT. The minima and tops given here were then relaxed in r²SCAN+rVV10, with every atom free and the cell fixed, the tops by a climbing elastic band. The atom was also dropped into the widest channel in r²SCAN+rVV10 itself. The path is the lowest over all those hops, which may be joined through copies by symmetry. Hops that looked far lower than the highest weren't climbed. No path was tried on which the atom stays behind in place of one of the sheet's, so a lower route may exist. The landings and the path were chosen on the coarser k-mesh. In choosing the deepest minimum, one more within 0.15 eV of the lowest was also compared on the finer one.", "lab_check": "The barriers are unchecked, as we found no measured one for a metal's passage through a known opening. Against related measurements, mostly on supported sheets or bulk crystals, r²SCAN+rVV10 missed two of our marks. Taking a top under the free atom's energy plus 0.3 eV as passable, it gave 4 of 5 reported outcomes (3 of them inferred with DFT's help), but not the only one that was blocked, Au at bilayer silica. For K on graphene it gave a binding 46% (0.46 eV) stronger, and a height just over 7% lower, than those on graphite, against marks of 25% and 7%. It met our marks on 6 bond lengths in graphene's holes (1.2% off on average; 4 are EXAFS fits of N-doped carbon powders) and on adatoms' sites and magnetism (5 of 6 right, but not Co's site).", "known_errors": "The search can miss a lower path or minimum. A second one, with other random starts and twice the effort, moved 5 of 58 random cases' barriers by over 0.1 eV: one down by 0.4 eV (53%), and four up by 8 to 14%. Another learned potential led DFT to a barrier over 0.1 eV lower in 2 of 27 (by 4 to 5%), and to such a deeper minimum in 1 of 28 (by 7% of its binding). Cells about twice as large moved 10 barriers by 0.05 eV on average (1.5% of their mean, but 45% of the smallest), and their binding energies by up to 7%, though the cases that depend most on the k-mesh weren't among them. In 4 cases VASP, on the same structures, differed by up to 0.02 eV in the barrier (at most 8%) and up to 0.13 eV in the binding energy (29% of that one).", "definitions": "A minimum counts if the guest has pulled none of the sheet's atoms from its place and lies within 4.2 Å of the defect's axis, or else only where no other was found. A landing is the lowest such one that an atom dropped from that side relaxed into, which can lie within the sheet, or at which the proposed paths stopped at over 2.0 Å from the middle on that side, if the way from there has the same top. A barrier is the path's top over that landing, so it leaves out the energy to get away again afterwards. The binding energy is the free atom's and the empty sheet's, less that of the deepest minimum that counts, which needn't lie on the path. A height is over the sheet's middle plane, as that lies about the atom. The solid metal is α-Ga. An atom is out of its place if it has lost over half of its bonds or, except at a landing, if the guest has taken its site. Such exchanges weren't searched for, and can lie much deeper.", "doubts": ["Some of these results are doubtful; see the notes after them."], "empty_sheet": {"cell": "Sn16S30", "unstrained_lattice_constant_A": 3.655, "faces_are_alike": true, "widest_straight_channel_radius_to_the_nuclei_A": 2.09, "cell_moment_muB": {"r²SCAN+rVV10": 0.0, "HSE06+rVV10": 0.0, "rev-vdW-DF2": 0.0, "RPBE": 0.0}, "highest_filled_and_lowest_empty_level_from_the_upper_vacuum_eV": {"r²SCAN+rVV10": [-6.17, -5.03], "HSE06+rVV10": [-6.42, -4.85]}, "about": "This is the lowest form that was found from starts near the plain cut. One whose atoms have hopped to other sites could be lower.", "largest_move_as_the_opening_relaxed_A": 0.64}, "free_atom_moment_muB": {"r²SCAN+rVV10": 1.0, "HSE06+rVV10": 1.0, "rev-vdW-DF2": 1.0, "RPBE": 1.0}, "energies": {"barrier_from_above_eV": {"r²SCAN+rVV10": 0.49, "HSE06+rVV10": 0.43, "rev-vdW-DF2": 0.99, "RPBE": 1.12}, "binding_energy_eV": {"r²SCAN+rVV10": 2.2, "HSE06+rVV10": 2.11, "rev-vdW-DF2": 2.28, "RPBE": 1.75}, "top_over_the_free_atom_eV": {"r²SCAN+rVV10": -1.7, "HSE06+rVV10": -1.67, "rev-vdW-DF2": -1.28, "RPBE": -0.63}, "deepest_minimum_over_the_solid_metal_eV": {"r²SCAN+rVV10": 0.84}, "top_over_the_solid_metal_eV": {"r²SCAN+rVV10": 1.33}, "deepest_minimum_over_an_adatom_on_the_perfect_sheet_eV": {"r²SCAN+rVV10": 0.06, "HSE06+rVV10": 0.1, "rev-vdW-DF2": 0.14, "RPBE": 0.1}, "top_over_an_adatom_on_the_perfect_sheet_eV": {"r²SCAN+rVV10": 0.55, "HSE06+rVV10": 0.53, "rev-vdW-DF2": 1.13, "RPBE": 1.22}}, "agreement": {"barrier_from_above": "The 4 functionals span 0.69 eV (141% of r²SCAN+rVV10's value), and agree on the sign.", "binding_energy": "The 4 functionals span 0.53 eV (24% of r²SCAN+rVV10's value), and agree on the sign.", "top_over_the_free_atom": "The 4 functionals span 1.07 eV (63% of r²SCAN+rVV10's value), and agree on the sign."}, "rates": {"about": "log₁₀ of the passages a second of an atom at the upper landing, by Arrhenius's law with an assumed, and not calculated, attempt frequency of 10¹³ per second. It leaves out getting away on the far side, and the atom's leaving by easier ways.", "at_100_C": {"r²SCAN+rVV10": 6.4, "HSE06+rVV10": 7.2, "rev-vdW-DF2": -0.4, "RPBE": -2.1, "spread_in_decades": 9.3}, "at_400_C": {"r²SCAN+rVV10": 9.3, "HSE06+rVV10": 9.8, "rev-vdW-DF2": 5.6, "RPBE": 4.6, "spread_in_decades": 5.2}}, "landing_from_above": {"height_A": 2.67, "nearest_neighbours_A": {"S": [2.6, 2.62], "Sn": [3.01]}, "guest_hirshfeld_moment_muB": 0.06, "guest_bader_charge_e": 0.57, "largest_move_of_a_sheet_atom_A": 0.3, "cell_moment_muB": {"r²SCAN+rVV10": 1.0, "HSE06+rVV10": 1.0, "rev-vdW-DF2": 1.0, "RPBE": 1.0}, "about_the_moments": "On the finer k-mesh r²SCAN+rVV10 gives the cell 0.56 μB, so these moments, and the splitting of any levels, come partly from the coarser one.", "highest_filled_and_lowest_empty_level_from_the_upper_vacuum_eV": {"r²SCAN+rVV10": [-5.15, -5.02], "HSE06+rVV10": [-5.13, -4.84]}}, "top_of_the_path": {"height_A": -0.84, "nearest_neighbours_A": {"Sn": [2.52, 2.62, 2.63]}, "guest_hirshfeld_moment_muB": 0.0, "guest_bader_charge_e": 0.27, "largest_move_of_a_sheet_atom_A": 0.77, "cell_moment_muB": {"r²SCAN+rVV10": 1.0, "HSE06+rVV10": 1.0, "rev-vdW-DF2": 1.0, "RPBE": 1.0}, "highest_filled_and_lowest_empty_level_from_the_upper_vacuum_eV": {"r²SCAN+rVV10": [-5.66, -5.18], "HSE06+rVV10": [-5.85, -5.02]}, "energy_of_bending_the_sheet_alone_eV": 1.61}, "path": {"about": "From above to below, in r²SCAN+rVV10, without the finer mesh. Energies count from the landing from above, and the images' include the smearing's entropy.", "steps": [{"minimum_eV": 0.0, "height_A": 2.67, "nearest_neighbours_A": {"S": [2.6, 2.62], "Sn": [3.01]}}, {"hop": "climbed", "top_eV": 0.06, "images_height_A": [2.67, 2.65, 2.74, 2.83, 3.0], "images_eV": [0.0, 0.03, 0.06, 0.04, 0.01], "images_cell_moment_muB": [1.0, 1.0, 1.0, 1.0, 1.0]}, {"minimum_eV": 0.01, "height_A": 3.0, "nearest_neighbours_A": {"S": [2.52, 2.69]}}, {"hop": "climbed", "top_eV": 0.44, "images_height_A": [3.0, 2.53, 1.97, 1.47, 1.22, 0.69], "images_eV": [0.01, 0.05, 0.25, 0.44, 0.44, 0.31], "images_cell_moment_muB": [1.0, 1.0, 1.0, 1.0, 1.0, 1.0]}, {"minimum_eV": 0.31, "height_A": 0.69, "nearest_neighbours_A": {"S": [2.22], "Sn": [2.57, 2.59, 2.6]}}, {"hop": "climbed", "top_eV": 0.7, "images_height_A": [0.69, 0.56, 0.09, -0.84, -1.71, -2.35, -2.96, -3.0], "images_eV": [0.31, 0.31, 0.48, 0.7, 0.58, 0.1, -0.02, 0.01], "images_cell_moment_muB": [1.0, 1.0, 1.0, 1.0, 1.0, 1.0, 1.0, 1.0]}, {"minimum_eV": 0.01, "height_A": -3.0, "nearest_neighbours_A": {"S": [2.52, 2.69]}}, {"hop": "a copy of another by symmetry", "top_eV": 0.06, "images_height_A": [-3.0, -2.83, -2.74, -2.65, -2.67], "images_eV": [0.01, 0.04, 0.06, 0.03, 0.0], "images_cell_moment_muB": [1.0, 1.0, 1.0, 1.0, 1.0]}, {"minimum_eV": 0.0, "height_A": -2.67, "nearest_neighbours_A": {"S": [2.6, 2.62], "Sn": [3.01]}}], "crosses_this_far_from_the_axis_A": 1.0}, "structures": {"about": "Cartesian positions in Å, from r²SCAN+rVV10, of the guest and of 24 of the sheet's atoms about its way.", "cell": [[14.62, 0.0, 0.0], [-7.31, 12.662, 0.0], [0.0, 0.0, 17.0]], "empty": ["Sn -0.93 1.43 -0.62", "Sn -2.73 4.71 -0.12", "S -0.83 3.43 1.08", "S -2.94 2.68 -1.66", "Sn 2.73 -4.71 0.12", "Sn 0.93 -1.43 0.62", "S 2.94 -2.68 1.66", "S 0.83 -3.43 -1.08", "Sn 2.96 1.70 -0.58", "S 4.48 0.63 1.28", "S 2.75 -0.53 -1.54", "Sn 0.91 4.70 -0.26", "S 2.71 3.53 1.17", "S 1.10 2.77 -1.89", "Sn 4.54 -1.55 -0.04", "S -4.83 -2.78 1.72", "Sn -4.54 1.55 0.04", "S -2.75 0.53 1.54", "S -4.48 -0.63 -1.28", "S -4.50 3.69 1.45", "Sn -0.91 -4.70 0.26", "Sn -2.96 -1.70 0.58", "S -1.10 -2.77 1.89", "S -2.71 -3.53 -1.17"], "landing_from_above": ["Ga -0.44 -0.34 2.72", "Sn -0.90 1.48 -0.76", "Sn -2.72 4.72 -0.14", "S -0.84 3.40 1.04", "S -2.93 2.71 -1.71", "Sn 2.74 -4.73 0.11", "Sn 1.02 -1.44 0.33", "S 2.87 -2.64 1.61", "S 0.83 -3.50 -1.16", "Sn 2.92 1.72 -0.53", "S 4.50 0.61 1.31", "S 2.71 -0.57 -1.54", "Sn 0.91 4.72 -0.26", "S 2.71 3.59 1.21", "S 1.09 2.80 -1.94", "Sn 4.57 -1.56 -0.02", "S -4.86 -2.78 1.75", "Sn -4.56 1.58 -0.01", "S -2.64 0.48 1.60", "S -4.45 -0.65 -1.25", "S -4.49 3.69 1.43", "Sn -0.91 -4.72 0.29", "Sn -2.98 -1.74 0.62", "S -1.16 -2.76 2.02", "S -2.72 -3.53 -1.14"], "top_of_the_path": ["Ga -0.95 -0.43 -0.81", "Sn -0.81 2.08 -1.03", "Sn -2.77 4.82 -0.15", "S -0.85 3.53 1.00", "S -2.98 2.85 -1.83", "Sn 2.72 -4.75 0.18", "Sn 0.90 -1.67 0.60", "S 2.87 -2.69 1.73", "S 0.83 -3.59 -1.09", "Sn 2.79 1.59 -0.34", "S 4.54 0.57 1.41", "S 2.71 -0.67 -1.49", "Sn 0.96 4.85 -0.27", "S 2.63 3.70 1.28", "S 1.11 3.06 -2.11", "Sn 4.53 -1.54 0.01", "S -4.73 -2.73 1.67", "Sn -4.48 1.50 -0.04", "S -2.53 0.53 1.30", "S -4.52 -0.65 -1.37", "S -4.44 3.64 1.39", "Sn -0.94 -4.83 0.30", "Sn -2.85 -1.79 0.39", "S -1.08 -2.89 1.92", "S -2.73 -3.74 -1.22"]}, "notes_on_the_results": {"doubts": ["The finer k-mesh moved r²SCAN+rVV10's barrier from 0.70 to 0.49 eV, so it probably depends on the cell's size too. On that mesh the guest leaves a band partly filled, which at this coverage costs an energy that a lone atom wouldn't pay."]}, "run_times": ["relaxation with r²SCAN+rVV10 in our DFT code (3 atoms): 7 s on 8 vCPUs (AMD EPYC).", "starting structures, relaxed by the learned potential PET-MAD-S 1.6 (46 atoms): 40 s on 4 vCPUs (AMD EPYC).", "r²SCAN+rVV10 relaxations in our DFT code, with searches for lower electronic states, 22 runs (46 to 47 atoms): 23 to 221 s each on 16 vCPUs (AMD EPYC, Intel Xeon).", "a search for resting places and paths, by the learned potential PET-MAD-S 1.6 (47 atoms): 126 s on 8 vCPUs (Intel Xeon).", "r²SCAN+rVV10 climbing elastic band in our DFT code, with a search for lower electronic states at its top, 3 runs (47 atoms): 198 to 2,554 s each on 16 vCPUs (AMD EPYC, Intel Xeon).", "single points in our DFT code, with searches for lower electronic states, by r²SCAN+rVV10, rev-vdW-DF2, RPBE, 5 runs (1 to 47 atoms): 95 to 690 s each on 16 vCPUs (AMD EPYC, AMD EPYC 9755, Intel Xeon).", "HSE06+rVV10 single point in our DFT code, started from r²SCAN+rVV10's, with searches for lower electronic states, 2 runs (47 atoms): 28 to 40 s each on one H100.", "single points in our DFT code, with searches for lower electronic states, by r²SCAN+rVV10 (46 atoms): 327 s on 16 vCPUs (Intel Xeon).", "HSE06+rVV10 single point in our DFT code, started from r²SCAN+rVV10's, with searches for lower electronic states, 2 runs (1 to 46 atoms): 17 to 25 s each on one H200.", "r²SCAN+rVV10 relaxation of the solid metal in our DFT code (4 atoms): 23 s on 8 vCPUs (AMD EPYC)."]}